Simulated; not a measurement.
{"material": "amorphous Zr₅₁Si₂₉N₂₀", "family": "amorphous metals", "design": {"base": "Zr", "second": "Si", "second_percent": 29, "third": "N", "third_percent": 20, "fourth": null, "fourth_percent": 0}, "nominal_atomic_percent": {"N": 20.0, "Si": 29.0, "Zr": 51.0}, "method": "One cell of this glass, which learned potentials quenched from the melt and DFT then relaxed. One cell's values scatter about the glass's. Where there is nitrogen, springs keep its atoms from pairing while a cell is hot, so a real melt might lose that nitrogen as gas. So fast a quench leaves more disorder than a real glass has, and the composition may really crystallise or unmix. VASP then calculated the cells in r²SCAN at one k-point, without spin. A cell counts as relaxed if no force is over 0.15 eV/Å. For the moduli, our DFT code relaxed the atoms of this cell further, to a tolerance of 0.01 eV/Å, in r²SCAN at one k-point, at VASP's volume and with spin treated as in VASP. No atom moved by more than 0.02 Å. Our DFT code then relaxed the atoms again under each of six strains, at ±1%. A cell gives no moduli if an atom then moves by over 0.15 Å. One k-point is coarse for a metal, so a finer mesh could move the moduli either way. The moduli are Voigt's averages, an upper bound. Neighbours are counted within the mean of their solid-angle shells (but within 0.4 Å of the sum of their covalent radii for a pair with N), and their means are over the atoms. The mean bond length averages each kind of bond's median. The formation energy is from the elements' crystals and molecules, whose runs had their own cutoff and k-meshes, with no correction.", "check_against_measurements": {"summary": "Against measurements on amorphous metals, this method's mean error, and its root-mean-square error in a change, were: density 3% high and 9% (31 cases); Young's modulus 9% low and 17% (58 cases, and 2 with no value). Over amorphous materials of all sorts, they were 1% high and 2% for 50 bond lengths, and 1% high and 13% for 53 coordination numbers. No formation energy or thermal conductivity was compared. Magnetisations were compared almost only for alloys rich in Fe, Co and Ni. The spins start parallel, so a dilute alloy can keep a moment here and really be no ferromagnet, as Co₄₅Y₅₅ did, with 0.12 T. Moduli for which DFT relaxed the atoms under strain, as here, weren't compared with measurements. In those that were, a learned potential proposed how the atoms shift, which relaxes them less fully, and so gives stiffer values. So this record's method is probably further below measured moduli, on average, than that comparison shows.", "properties": {"density": {"bar": "missed, with an error in a change of 9%, against a bar of 5.5% and 80% for predicting no change", "least_change_taken_as_resolved": "10%"}, "Young's modulus": {"bar": "unchecked", "least_change_taken_as_resolved": "22%"}}}, "atoms_in_the_cell": {"N": 20, "Si": 29, "Zr": 51}, "density_g_per_cm3": 5.669, "youngs_modulus_gpa": 108.469, "mean_coordination": 10.08, "mean_bond_length_angstrom": 2.824, "formation_energy_ev_per_atom": -0.962, "bulk_modulus_gpa": 124.781, "shear_modulus_gpa": 40.022, "failures": [], "structure_from_the_learned_potential": {"cubic_cell_side_angstrom": 11.909, "positions_angstrom": {"N": [[9.326, 5.163, 5.312], [6.306, 6.327, 5.238], [10.033, 7.12, 10.477], [10.264, 7.615, 6.281], [10.201, 9.894, 11.785], [10.121, 0.781, 10.631], [1.333, 9.935, 10.906], [7.523, 9.63, 1.254], [6.086, 9.93, 3.842], [7.152, 8.82, 6.552], [5.751, 1.595, 2.268], [10.072, 1.954, 8.131], [10.162, 2.637, 5.78], [6.431, 6.607, 8.096], [11.068, 9.509, 8.207], [8.24, 0.455, 1.245], [0.434, 3.777, 4.857], [3.842, 5.847, 6.239], [6.924, 7.474, 10.761], [11.247, 3.818, 1.963]], "Si": [[2.02, 1.549, 10.85], [2.862, 9.14, 6.276], [4.767, 3.87, 11.487], [4.445, 1.69, 10.449], [3.894, 8.602, 9.302], [3.725, 10.733, 1.312], [3.148, 11.789, 3.516], [0.51, 4.732, 8.186], [11.869, 11.788, 5.607], [7.822, 11.354, 8.331], [6.126, 11.537, 10.307], [1.296, 7.344, 4.596], [10.078, 10.348, 4.525], [6.949, 2.476, 5.869], [0.149, 7.558, 1.734], [8.218, 3.899, 1.769], [0.23, 0.419, 1.9], [2.139, 6.67, 10.131], [8.683, 6.324, 2.134], [4.795, 7.22, 1.687], [3.428, 2.37, 6.991], [4.418, 10.441, 7.814], [0.742, 4.85, 10.797], [1.344, 0.638, 8.783], [6.395, 3.725, 9.706], [8.711, 3.834, 11.123], [2.981, 3.693, 2.889], [2.459, 7.336, 2.533], [10.531, 0.719, 3.633]], "Zr": [[9.639, 10.581, 1.936], [10.693, 11.657, 8.559], [5.517, 3.824, 2.196], [2.914, 5.416, 0.645], [6.734, 8.849, 8.844], [11.311, 2.621, 9.906], [6.773, 1.961, 0.206], [6.745, 5.715, 0.327], [4.674, 2.025, 4.439], [8.549, 11.249, 11.287], [8.72, 8.131, 0.03], [5.771, 9.063, 11.881], [3.757, 1.512, 1.248], [2.639, 8.588, 0.164], [8.24, 6.081, 9.571], [0.039, 2.372, 6.814], [6.303, 11.285, 2.176], [2.861, 3.754, 9.372], [6.399, 10.67, 5.758], [10.3, 7.62, 3.9], [7.435, 4.851, 4.306], [7.794, 1.66, 3.213], [4.047, 9.244, 3.633], [0.921, 2.993, 0.863], [10.549, 5.381, 0.503], [1.271, 1.827, 3.91], [2.315, 6.774, 7.45], [9.115, 3.797, 7.122], [5.043, 6.281, 9.805], [10.893, 7.278, 8.493], [8.393, 1.759, 9.45], [9.187, 9.491, 6.912], [10.223, 3.58, 3.926], [0.956, 9.995, 3.19], [9.137, 0.813, 6.173], [2.384, 4.301, 5.7], [5.532, 4.675, 7.047], [11.421, 5.718, 5.888], [5.52, 1.131, 8.024], [3.344, 11.119, 10.445], [2.623, 11.79, 6.265], [11.617, 8.458, 11.235], [11.906, 11.558, 11.359], [0.778, 5.129, 3.064], [1.329, 9.64, 8.784], [0.109, 9.061, 6.14], [4.406, 5.973, 4.098], [9.921, 1.92, 0.856], [5.197, 7.679, 6.565], [7.052, 8.265, 2.964], [8.164, 6.784, 6.495]]}}, "structure_relaxed_by_dft": {"cubic_cell_side_angstrom": 11.896, "positions_angstrom": {"N": [[9.252, 5.116, 5.332], [6.225, 6.282, 5.281], [10.014, 7.126, 10.423], [10.233, 7.601, 6.25], [10.261, 9.843, 11.815], [10.159, 0.742, 10.616], [1.356, 9.891, 10.831], [7.552, 9.644, 1.202], [6.126, 9.936, 3.773], [7.14, 8.801, 6.559], [5.716, 1.607, 2.312], [10.05, 2.045, 8.195], [10.084, 2.584, 5.785], [6.452, 6.597, 8.102], [11.041, 9.533, 8.226], [8.236, 0.446, 1.29], [0.384, 3.758, 4.874], [3.822, 5.828, 6.349], [6.956, 7.48, 10.71], [11.224, 3.784, 1.951]], "Si": [[2.023, 1.535, 10.843], [2.898, 9.161, 6.157], [4.789, 3.87, 11.466], [4.569, 1.689, 10.408], [3.91, 8.588, 9.271], [3.783, 10.73, 1.262], [3.118, 11.76, 3.467], [0.566, 4.763, 8.217], [11.791, 11.8, 5.612], [7.82, 11.351, 8.338], [6.143, 11.518, 10.326], [1.375, 7.253, 4.7], [10.06, 10.315, 4.525], [6.862, 2.516, 5.806], [0.143, 7.578, 1.698], [8.227, 3.897, 1.794], [0.148, 0.349, 1.959], [2.201, 6.589, 10.152], [8.703, 6.32, 2.135], [4.816, 7.182, 1.694], [3.524, 2.42, 6.958], [4.384, 10.431, 7.778], [0.74, 4.858, 10.81], [1.344, 0.659, 8.781], [6.49, 3.786, 9.718], [8.734, 3.835, 11.123], [2.93, 3.705, 2.903], [2.429, 7.343, 2.535], [10.406, 0.726, 3.633]], "Zr": [[9.642, 10.558, 1.924], [10.694, 11.715, 8.503], [5.477, 3.849, 2.2], [2.957, 5.403, 0.652], [6.715, 8.874, 8.838], [11.312, 2.64, 9.937], [6.793, 1.976, 0.245], [6.783, 5.621, 0.281], [4.587, 2.012, 4.371], [8.54, 11.228, 11.298], [8.744, 8.097, 0.031], [5.794, 9.046, 11.822], [3.759, 1.524, 1.185], [2.668, 8.591, 0.141], [8.232, 6.106, 9.537], [11.862, 2.416, 6.848], [6.319, 11.306, 2.129], [2.88, 3.677, 9.398], [6.372, 10.578, 5.737], [10.322, 7.613, 3.904], [7.408, 4.938, 4.267], [7.736, 1.708, 3.228], [4.129, 9.263, 3.579], [0.932, 2.946, 0.893], [10.584, 5.331, 0.551], [1.234, 1.821, 3.92], [2.273, 6.854, 7.479], [8.959, 3.742, 7.05], [5.067, 6.269, 9.831], [10.845, 7.324, 8.423], [8.421, 1.757, 9.493], [9.189, 9.488, 6.956], [10.18, 3.582, 3.952], [1.0, 9.893, 3.175], [9.048, 0.766, 6.104], [2.341, 4.327, 5.685], [5.49, 4.645, 7.057], [11.351, 5.674, 5.933], [5.531, 1.051, 7.976], [3.399, 11.106, 10.358], [2.556, 11.828, 6.307], [11.641, 8.384, 11.138], [0.005, 11.518, 11.344], [0.722, 5.147, 3.056], [1.301, 9.705, 8.697], [0.108, 9.084, 6.09], [4.311, 5.985, 4.136], [9.929, 1.9, 0.898], [5.174, 7.639, 6.631], [7.107, 8.29, 2.889], [8.12, 6.787, 6.505]]}}, "run_times": ["tight r²SCAN relaxation in our DFT code, 6 runs (100 atoms): 21 to 91 s each on 16 vCPUs (AMD EPYC).", "r²SCAN relaxations in our DFT code at a strain of each sign, 26 runs (100 atoms): 39 to 134 s each on 16 vCPUs (AMD EPYC, Intel Xeon)."]}